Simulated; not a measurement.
{"formula": "Cs2BaPb2Se4", "space_group": "C2/m", "property": "refractive index and optical absorption", "method": {"name": "r²SCAN+rVV10 by independent particles, moved to HSE06's gap, without excitons, local fields, phonons or spin–orbit coupling", "program": "dft", "known_error": "In our tests on 54 crystals with direct gaps over 1.2 eV, it missed the refractive index measured below the gap by 3% on average, while Abbe numbers were about a quarter too high, and absorption near the edge was often only half the measured."}, "notes": ["If p, d or f levels of Pb form a band edge, spin–orbit coupling mixes them, which can brighten a weak or forbidden transition, though not one that parity forbids, and can shrink the spread between polarisations.", "The onsets share the error of HSE06's gap. In our tests on 56 compounds of Tl, Pb or Bi, HSE06 without spin–orbit coupling missed the measured gap by 0.5 eV on average, and was usually too wide.", "The remaining notes are on the crystal's structure and ground state.", "With spin–orbit coupling a gap in r²SCAN+rVV10 is usually too narrow, so it needn't be nearer the real one than the gap without."], "caution": "Some of these results are doubtful; see the notes after them.", "values": {"refractive_index_at_long_wavelengths": 2.48, "electronic_permittivity": 6.17, "refractive_index_at_589_nm": 2.84, "refractive_index_at_589_nm_by_polarisation": {"at 52° from c": 2.69, "at 24° from a": 2.75, "along b": 3.07}, "birefringence_at_long_wavelengths": 0.182, "birefringence_at_589_nm": 0.383, "abbe_number": null, "onset_of_direct_absorption_at_1_per_μm_eV": 1.96, "onset_above_band_gap_eV": 0.32, "onset_of_direct_absorption_at_10_per_μm_eV": 2.76, "direct_absorption_at_589_nm_per_μm": 1.7, "efficiency_of_an_ideal_solar_cell_0.5_μm_thick_by_direct_absorption_percent": 21.7}, "structure": {"cell": {"a": 19.111, "b": 4.379, "c": 9.085, "beta": 118.28}, "sites": [["Cs", "4i", 0.1177, 0, 0.5464], ["Ba", "2a", 0, 0, 0], ["Pb", "4i", 0.3099, 0, 0.9605], ["Se", "4i", 0.1906, 0, 0.2433], ["Se", "4i", 0.4609, 0, 0.219]], "relaxed_in": "r²SCAN+rVV10", "starting_structure": "a calculated one from the Alexandria database"}, "ground_state": {"method": "r²SCAN+rVV10", "program": "dft", "energy_above_hull_meV_per_atom": 12, "magnetic_order": "none"}, "notes_on_the_results": {"notes": ["Every transition is moved up by 0.30 eV, which makes the least direct gap 1.67 eV, as in HSE06. The band gap in HSE06 is 1.64 eV, and without phonons nothing is absorbed between the two.", "The transition across r²SCAN+rVV10's least direct gap, at Γ, is weak: its Kane energy 2|p|²/m is 0.40 eV, as a mean over polarisations. The first transition at that point whose mean Kane energy is 1 eV or more lies 0.70 eV higher.", "Some polarisation reaches 1 per μm at 1.71 eV, and at 2.37 eV all of them do, a spread of 0.66 eV. The first polarisation lies at 23° from c and the last at 58° from a, 84° apart.", "Up to 9 eV, the mean ε₂, smoothed by 0.1 eV, has peaks of 7.0 at 3.3 eV, 8.5 at 4.8 eV and 5.8 at 6.4 eV.", "Light of 589 nm lies above the direct gap, so the index there is the real part of a complex one, which we haven't tested and which can change fast with the wavelength. The mean index rises by 0.3421 from 656 to 486 nm, for an Abbe number of 5.4, which doesn't count, since the crystal absorbs at or near those wavelengths.", "Sunlight (AM1.5G) offers 24.4 mA/cm² above the band gap of 1.64 eV, of which a film 500 nm thick on a mirror, with no reflection at its front, absorbs 17.7. With only the radiative loss of a perfect absorber with that gap, a film's efficiency would be 21.7%.", "Spin–orbit coupling, which is left out, narrows the least direct gap by 0.16 eV, and may move the onsets by as much. The absorption at 589 nm could then be much stronger.", "The remaining notes are on the crystal's structure and ground state.", "Spin–orbit coupling narrows the gap in r²SCAN+rVV10 little, if at all. In our tests on such compounds of Pb, Bi or Po, that gap was typically 20 to 30% narrower than HSE06's, which may itself be too wide."]}, "run_times": {"this_property": ["HSE06 single point with band energies (9 atoms, 48 k-points, bands at 3 k-points): 34 s on 16 vCPUs (Intel Xeon).", "r²SCAN+rVV10 single point with independent-particle optics (9 atoms, 60 k-points, 122 bands, k·p interpolation between the k-points): 52 s on 4 vCPUs (Intel Xeon).", "r²SCAN+rVV10 single point with independent-particle optics (9 atoms, 60 k-points, 1 k-point for the optics, 21 empty bands): 44 s on 4 vCPUs (Intel Xeon).", "Together these used 15 vCPU-minutes."]}}